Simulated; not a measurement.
{"formula": "Si2(CN2)N2", "space_group": "Aea2", "property": "point defect", "of": {"defect": "interstitial Fe"}, "method": {"name": "r²SCAN supercell at one k-point, searched from several starting structures in PBEsol, corrected for its size, and set against HSE06's band edges, with the energies of the states that are stable or nearly so from a larger supercell of 168 atoms", "program": "VASP 6.6.1, with our DFT code for the band edges and the permittivity, and pydefect 0.10.1 for the correction", "known_error": "Twenty-nine levels of Ti to Cu, nearly all in tetrahedral semiconductors, were 0.2 eV from measured ones on average, but both in gaps of over 3.5 eV were 0.8 too high; formation energies were 0.5 eV off for Schottky and Frenkel pairs, nearly all in halides, and a like calculation of neutral oxygen vacancies was 0.8 eV off; those tests had no larger supercell."}, "notes": ["Charges from +4 to −4 were calculated, in a supercell of 84 atoms whose images lie 10.9 Å apart. There, at one mean-value k-point, away from Γ, VASP relaxed 73 defect structures with PBEsol, and then, with r²SCAN, the best at each charge that the defect held. A relaxation stops, often at its first step in the second functional, once it is predicted to gain under 4 meV more in the first or 8 meV in the second, and that gain is counted. One that runs out of steps may have up to 50 meV left. The size correction (after Kumagai and Oba) uses a static permittivity of 4.9 to 8.8 by axis.", "Where Fe has a partly filled d or f shell, its levels are less sure, since r²SCAN misplaces such a shell.", "The remaining notes are on the crystal's structure and ground state.", "The gap in r²SCAN is typically 20 to 30% too narrow, by our tests."], "caution": "Some of these results are doubtful; see the notes after them.", "structure": {"cell": {"a": 5.469, "b": 13.925, "c": 4.85}, "sites": [["Si", "8b", 0.0971, 0.2023, 0], ["C", "4a", 0, 0, 0.0489], ["N", "8b", 0.0286, 0.0856, 0.0551], ["N", "8b", 0.1257, 0.2281, 0.6543]], "relaxed_in": "r²SCAN", "starting_structure": "a calculated one from the Materials Project"}, "values": {"host_band_gap_eV": 5.77, "stable_charges": [2, 1, 0, -1, -2, -3], "transition_levels": [{"charges": "+2/+1", "above_valence_band_eV": 1.89, "below_conduction_band_eV": 3.89}, {"charges": "+1/0", "above_valence_band_eV": 3.09, "below_conduction_band_eV": 2.68}, {"charges": "0/-1", "above_valence_band_eV": 3.54, "below_conduction_band_eV": 2.23}, {"charges": "-1/-2", "above_valence_band_eV": 4.45, "below_conduction_band_eV": 1.32}, {"charges": "-2/-3", "above_valence_band_eV": 5.43, "below_conduction_band_eV": 0.35}], "formation_energy_with_fermi_level_at_valence_band_top_eV": {"+3": -1.33, "+2": -1.75, "+1": 0.14, "0": 3.23, "-1": 6.78, "-2": 11.23, "-3": 16.66, "-4": 23.42}, "formation_energy_with_fermi_level_in_mid_gap_eV": 3.03, "growth_for_these_energies": {"chemical_potentials_from_elements_at_0_K_eV": {"Fe": -0.3}, "in_equilibrium_with": ["the phases into which the crystal would decompose, in its place", "solid FeN from the Materials Project"]}, "unpaired_electrons": {"+2": 4, "+1": 3, "0": 2, "-1": 3, "-2": 2, "-3": 1}, "capture_of_a_carrier": {"charge_before": 0, "captures": "hole", "zero_phonon_line_eV": 3.09, "relaxation_energy_eV": 1.16, "mean_phonon_energy_meV": 81, "huang_rhys_factor": null, "classical_barrier_to_nonradiative_capture_eV": 0.8, "emission_peak_if_radiative_eV": 1.93, "emission_width_at_300_K_eV": 0.75}}, "ground_state": {"method": "r²SCAN", "program": "our DFT code", "energy_above_hull_meV_per_atom": 85, "magnetic_order": "none"}, "notes_on_the_results": {"notes": ["Aligned by the mean electrostatic potential, HSE06's valence-band top lies 0.60 eV below r²SCAN's, and its conduction-band bottom 0.24 eV above r²SCAN's, whose gap is 4.93 eV with the supercell's settings. Unless it is said below, a deep level stays put while those edges move, so its depth changes by that edge's shift.", "With r²SCAN, VASP also relaxed the states that are stable or nearly so in a larger supercell, of 168 atoms whose images lie 13.9 Å apart, and corrected them likewise. That changed their energies by −0.05 eV at +2, −0.07 eV at +1, −0.03 eV at 0, −0.03 eV at −1, −0.07 eV at −2 and −0.06 eV at −3. The results include those changes, while the structures, the relaxation that follows a capture and any other state's energy are the first cell's. Counting from the valence-band top, the first cell alone gave (+2/+1) at 1.91 eV; (+1/0) at 3.05 eV; (0/−1) at 3.55 eV; (−1/−2) at 4.49 eV; (−2/−3) at 5.42 eV.", "At a charge of +2, with four unpaired electrons and 93% of the atoms' spin on one Fe, it has 5 N at 2.12 to 2.29 Å. At a charge of +1, with three unpaired electrons and 92% of the atoms' spin on one Fe, it has 4 N at 2.03 to 2.42 Å and 1 C at 2.08 Å. At a charge of 0, with two unpaired electrons and 86% of the atoms' spin on one Fe, it has 3 N at 1.97 to 2.28 Å and 2 C at 2.00 to 2.07 Å. At a charge of −1, with three unpaired electrons and 87% of the atoms' spin on one Fe, it has 3 C at 1.99 to 2.05 Å and 3 N at 2.05 Å. At a charge of −2, with two unpaired electrons and 88% of the atoms' spin on one Fe, it has 3 C at 1.89 to 1.93 Å and 3 N at 2.09 to 2.23 Å, and 2 C atoms have moved 0.6 to 0.7 Å towards it.", "By these energies the crystal can't form from N₂ at 1000 K and 1 bar (−1.03 eV for N), so, of the growths that its competing phases allow, the one that needs the least of that gas is taken, whether or not it is the best. These energies put the crystal 82 meV per atom above its competing phases of other formulas, so it is taken as level with them, which narrows the chemical potentials' range or fixes them. From its element at 0 K, whatever else that would form, it costs 0.30 eV less.", "At a charge of 0 the defect can capture a hole from the valence-band top, which frees 3.09 eV. The atoms then move, by 4.4 amu^½ Å in mass-weighted distance, and give 1.16 eV to phonons, so the emission peaks at 1.93 eV. Of that relaxation, 0.26 eV is the correction for the cell's size, mostly for the ions' polarisation beyond it. The motion and its forces are only those within the cell. By the forces that set off that motion, the phonons' mean energy is 81 meV, and so the Huang–Rhys factor is 14. That makes the band 0.72 eV wide at half its height in the cold, and 0.75 eV at 300 K. The two states' parabolas cross 0.80 eV up, which is the classical barrier to capture without light. Any error in HSE06's gap passes into these energies. Stiff modes rule the phonons' mean energy, and far softer ones the atoms' motion, so that Huang–Rhys factor can't be trusted. This isn't the light of a transition within Fe's own d or f shells, which wasn't calculated. The hole is taken from its band's edge, though by this method it first traps itself in this crystal, by 0.30 eV, which would lower the zero-phonon line by as much. In our tests in GaN, this method's emission peaks were 0.15 to 0.9 eV too low.", "With the Fermi level less than 0.87 eV above the valence-band top, or less than 0.22 eV below the conduction-band bottom, its energy is below zero, so it would form until it had pushed the Fermi level back. No growth is in equilibrium with so unstable a crystal. Its own atoms' chemical potentials are on average 0.08 eV higher than those that are used, and one element's may be many times that, which would shift the formation energies, but not the levels.", "The size correction reaches 4.4 eV in the first supercell, so the energy at a charge of +3, −3 and −4 is less sure. By this method, the last electron at a charge of −2 and −3 is bound hardly more deeply, if at all, than one that traps itself in the perfect crystal, which gains 1.38 eV with its self-interaction avoided. So it may belong or pass to the host, and those charges may not be stable. Its structure at a charge of −3 isn't described here, and may differ by bonds that are broken or made. Only its likeliest places were calculated, so a lower one may have been missed. Only the nearest neighbours are listed, so longer bonds may be left out. HSE06 often makes so wide a gap too narrow, by a few tenths of an eV or, in the widest, by over 2 eV, so levels may lie further from one edge or both than is given, and one just inside the true gap may be missed. The edges' error also passes into the formation energies of charged states, and of those with a shallow or localised carrier.", "The functionals r²SCAN, HSE06 and DD-RSH-CAM agree that this defect can turn positive (a donor level) or negative (an acceptor level), but not on its charges: in r²SCAN and HSE06 it is stable at a charge of +2, +1, 0, −1, −2 and −3; in DD-RSH-CAM at +2, +1, −1 and −2. A level counts here however deep it is, and needn't dope the crystal. Further charges may be stable in DD-RSH-CAM. Of the levels that can be compared, (+2/+1) differs most: r²SCAN, HSE06 and DD-RSH-CAM put it 33%, 39% and 51% of the way up their gaps, and differ by 18% of the gap. These results aren't independent: each hybrid starts from r²SCAN's structures and spins and tries no other charge, and r²SCAN takes HSE06's band edges.", "Across a series of dopants between the atoms in this crystal, r²SCAN and HSE06 agree on the trend of the levels that both give as values. Among 5 dopants, 22 pairs of those levels have the same charges and lie at least 5% of the gap apart in some functional, and both put 22 of these pairs in the same order. That leaves out any level that one of them doesn't settle, on which they may agree less. DD-RSH-CAM has too few of those levels to be compared."]}, "run_times": {"this_property": ["Our DFT code, r²SCAN single point (14 atoms, 75 k-points): 8 s on 4 vCPUs (AMD EPYC).", "Our DFT code, HSE06 single point with band energies (14 atoms, 36 k-points, bands at 5 k-points): 26 s on 16 vCPUs (AMD EPYC).", "Our DFT code, r²SCAN single point with band energies (14 atoms, 144 k-points, bands at 4 k-points): 12 s on 4 vCPUs (AMD EPYC).", "Our DFT code, r²SCAN DFPT Γ-point phonons, permittivity and Born charges with their ground state (14 atoms, 75 k-points, further k-points of its own for the field's response): 12 s on 16 vCPUs (AMD EPYC).", "pydefect, finite-size charge corrections, 81 runs: 2 to 4 s each on 4 vCPUs, summing to 3.4 min.", "Its runs, timed or not, include those on the perfect crystal, and any on an element, but not those behind its hull of competing phases."]}}